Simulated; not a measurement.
{"formula": "AuInF6", "space_group": "P4_12_12", "property": "refractive index and optical absorption", "method": {"name": "r²SCAN by independent particles, moved to HSE06's gap, without excitons, local fields, phonons or spin–orbit coupling", "program": "dft", "known_error": "In our tests on 54 crystals with direct gaps over 1.2 eV, it missed the refractive index measured below the gap by 3% on average, while Abbe numbers were about a quarter too high, and absorption near the edge was often only half the measured."}, "notes": ["If p, d or f levels of Au form a band edge, spin–orbit coupling mixes them, which can brighten a weak or forbidden transition, though not one that parity forbids, and can shrink the spread between polarisations.", "If this gap lies between the filled and the empty d levels of Au, excitations within that shell can absorb light far below it.", "The onsets share the error of HSE06's gap. In our one test on a compound with trivalent Cu, Ag or Au, the mixed-valent AgO, HSE06's gap was a few tenths of an eV narrower than the measured one, though it often overstates other metals' gaps between d levels.", "Coordinates of k are in the reciprocal axes of the conventional cell.", "The remaining notes are on the crystal's structure and ground state.", "In our tests on compounds of Rh, Ir, Pd, Pt or Au with oxygen or a halogen, the gap in r²SCAN was typically 30 to 50% narrower than HSE06's, which may itself be too wide.", "With spin–orbit coupling a gap in r²SCAN is usually too narrow, so it needn't be nearer the real one than the gap without."], "caution": "Some of these results are doubtful; see the notes after them.", "structure": {"cell": {"a": 5.661, "c": 27.334}, "sites": [["Au", "8b", 0.0082, 0.1693, 0.1175], ["In", "8b", 0.1647, 0.6706, 0.4839], ["F", "4a", 0.149, 0.149, 0], ["F", "4a", 0.5783, 0.5783, 0], ["F", "8b", 0.0069, 0.5653, 0.6625], ["F", "8b", 0.0215, 0.1769, 0.8297], ["F", "8b", 0.0346, 0.8935, 0.0763], ["F", "8b", 0.0547, 0.6172, 0.9991], ["F", "8b", 0.1622, 0.3304, 0.3178]], "relaxed_in": "r²SCAN", "starting_structure": "a guess, made by putting other elements into another crystal's structure, and relaxing or resizing it with learned potentials"}, "values": {"refractive_index_at_long_wavelengths": 1.66, "electronic_permittivity": 2.74, "refractive_index_at_589_nm": 1.68, "refractive_index_at_589_nm_by_polarisation": {"across c": 1.65, "along c": 1.74}, "birefringence_at_long_wavelengths": 0.079, "birefringence_at_589_nm": 0.087, "abbe_number": 41, "onset_of_direct_absorption_at_1_per_μm_eV": 4.76, "onset_above_band_gap_eV": 0.12, "onset_of_direct_absorption_at_10_per_μm_eV": 5.77, "direct_absorption_at_589_nm_per_μm": 0, "efficiency_of_an_ideal_solar_cell_0.5_μm_thick_by_direct_absorption_percent": 0.0}, "ground_state": {"method": "r²SCAN", "program": "dft", "energy_above_hull_meV_per_atom": 0, "magnetic_order": "none"}, "notes_on_the_results": {"notes": ["Every transition is moved up by 1.65 eV, which makes the least direct gap 4.69 eV, as in HSE06. The band gap in HSE06 is 4.65 eV, and without phonons nothing is absorbed between the two.", "The transition across r²SCAN's least direct gap, at a point near k = (0.38, 0.38, 0), is weak: its Kane energy 2|p|²/m is 0.02 eV, as a mean over polarisations (0.01 across c and 0.02 along c). Several states lie at each end, and the Kane energy is summed over those at one end. The first transition at that point whose mean Kane energy is 1 eV or more lies 1.94 eV higher.", "Some polarisation reaches 1 per μm at 4.71 eV, and at 4.81 eV all of them do, a spread of 0.10 eV. By axis, it is first reached at 4.81 eV across c and 4.71 eV along c.", "Up to 12 eV, the mean ε₂, smoothed by 0.1 eV, has peaks of 1.6 at 5.9 eV, 1.6 at 6.8 eV and 4.7 at 7.9 eV.", "Spin–orbit coupling, which is left out, narrows the least direct gap by 0.14 eV, and may move the onsets by as much.", "In hindsight, the test on AgO probably shows no error of HSE06's.", "The remaining notes are on the crystal's structure and ground state.", "The ground state's band edges weren't searched for again with spin–orbit coupling, so its gap with that may be too wide."]}, "run_times": {"this_property": ["HSE06 single point with band energies (64 atoms, 9 k-points, bands at 7 k-points): 58 s on 32 vCPUs (AMD EPYC).", "r²SCAN single point with independent-particle optics (64 atoms, 25 k-points, 484 bands, k·p interpolation between the k-points): 76 s on 16 vCPUs (AMD EPYC).", "r²SCAN single point with independent-particle optics (64 atoms, 25 k-points, 1 k-point for the optics, 99 empty bands): 59 s on 16 vCPUs (AMD EPYC).", "Together these used 67 vCPU-minutes."]}}